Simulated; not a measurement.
{"property": "core-level binding energies and their shifts (XPS)", "surface": "β-Si₃N₄(0001) with 6.0 NH₂ and 6.0 NH per nm²", "species": "H2O2 (hydrogen peroxide), adsorbed whole. No atom of it is within bonding distance of the surface. It donates 2 hydrogen bonds and accepts 1 hydrogen bond.", "structure_from": "r²SCAN+rVV10 in our DFT code relaxed it, after a search with a learned potential. It's the lowest structure found in which the adsorbate stays whole, and its reactions, which may lead lower, weren't searched for. In that functional it lies at -0.73 eV from the clean slab and the free adsorbate.", "series": ["Core levels after adsorption of oxidants on β-Si₃N₄(0001) with 6.0 NH₂ and 6.0 NH per nm², changing the oxidant", "Core levels after adsorption of H2O2 on NHx-ended nitrides, changing the nitride", "Core levels after adsorption of H2O2 on the metals, nitrides and oxides that meet in selective deposition, changing the surface", "Core levels after adsorption of H2O2 on β-Si₃N₄(0001), changing how the surface is ended"], "slab": "The slab was cut from the bulk crystal, with five atomic planes. Its lowest layers are held at the bulk's places, and their cut bonds are capped with H. Its top was annealed with the learned potential PET-MAD-S 1.6, and r²SCAN+rVV10 then chose among several forms. Here its cell has 45 Si, 69 N, 47 H and 2 O in all, on 1.50 nm², which makes 0.67 of the added species per nm². The crystal's own narrow channels run straight through the slab, to its held back.", "definition": "A binding energy is the energy that takes one electron out of that atom's core shell, with the other electrons relaxed and the nuclei held, as in the main line of an X-ray photoelectron spectrum (XPS). It counts from the clean face's vacuum level, with the substrate's own lines held where they are on the clean face, as spectra are aligned in practice. A measured spectrum counts from the sample's Fermi level, and so lies several eV lower, so it's the distances between the lines here, the substrate's included, that compare with one. A shift is this line less the other, so that a positive one is a higher binding energy. Its initial-state part is the change in the depth of the shell's Kohn–Sham level without a hole, and its final-state part is the rest, which is negative where the hole is better screened. Satellites, multiplets and vibrations are left out.", "method": "Plane-wave PAW DFT in VASP 6.6.1, in r²SCAN, HSE06 and PBEsol, all on that one structure, with a cutoff of 450 eV, real-space projectors, Gaussian smearing of 0.05 eV, the Γ point, and the Coulomb kernel cut off across the vacuum. The PAW files are Si_GW, N_GW, H and O. Each energy is the difference of two self-consistent total energies, with and without the hole (ΔSCF). The hole is spherical and has no spin, and the rest of the core is frozen. The runs have no spin. The electron leaves the slab. Our own classical correction turns the thin slab, with a hole in every cell, into a thick solid with one hole. It treats the hole as a charge in a layered dielectric (after Komsa and Pasquarello, Phys. Rev. Lett. 110, 095505, 2013), whose permittivity is the slab's own answer to a field in r²SCAN. With a hole the bands' fillings are held, with few or no empty bands, so VASP's warnings of too few bands and of their order are expected. The energy is minimised until a step gains under 3 meV, or for at most 16 steps (twice, if those still gain over 30), in PBEsol from the ground state's orbitals, and then in each other functional from the last one's. That aims at the state which grows out of the ground state, though where the hole pulls an empty level down, electrons can drift into it. Charges are Bader's, from critic2, and count the hole's own. They're only a rough guide to a shift, since a hole makes its atom's basin swell, and the border between two atoms of one element moves easily. So a species' gain of Bader electrons overstates what the hole draws from the slab, most of all where its atom is bonded to the surface. A bond here is a distance within about 0.4 Å of the sum of two covalent radii.", "scale": "The calculation gives only differences, so each functional is made to match one measured line of each element, which no shift depends on: O 1s at 539.9 eV in H2O gas (as given by Ozaki et al., 2016); N 1s at 405.52 eV in NH3 gas (as given by Jana and Herbert, 2023); Si 2p3/2 at 107.1 eV in SiH4 gas (our estimate from the 107.3 eV that Ozaki et al., 2016 give for Si 2p, which we take for the doublet's centre).", "known_errors": "Our lab check was on OH, water and small molecules on oxides, half of them on TiO₂. r²SCAN missed 14 measured shifts between two lines of one element in one sample by 0.30 eV on average, or 11% of their mean size (HSE06 by 0.31 eV and PBEsol by 0.29 eV), and by 1.1 at most, and had the right sign in 14 of the 14 of 0.2 eV or more. It missed 4 distances between lines of unlike elements by 0.34 eV on average, or 0.16% (HSE06 by 0.26 eV and PBEsol by 0.53 eV), and by 0.5 at most. That met our own marks. It had no case like this one, with such a species on this sort of substrate, so these values' errors may be larger. On the molecules by which we chose the PAW files, r²SCAN's shifts differed on average from those of all-electron PySCF, whose whole core relaxes, by 0.03 eV for O (2%; 8 molecules; 0.05 eV in the final-state part alone), 0.04 eV for N (1%; 8 molecules; 0.02 eV in the final-state part alone) and 0.18 eV for Si (7%; 6 molecules; 0.11 eV in the final-state part alone). In tests on a few insulators and semiconductors, a line moved by 0.03 eV on average and 0.16 at most with the holes twice as far apart, at the same coverage (21 holes, in PBEsol); by 0.03 eV on average and 0.10 at most with a thicker slab (9 holes, in PBEsol); by 0.01 eV on average and 0.08 at most with a finer k-mesh (15 holes, in PBEsol); by 0.03 eV on average and 0.13 at most with a cutoff of 600 eV and exact projectors (9 holes, in r²SCAN). Between our thin slabs of one compound, the distance of the substrate's own lines from each other varies by up to about 0.4 eV (0.7 in SrTiO₃). No shift of a surface species from a free molecule was checked against measurements, and such a one also has the error of the face's vacuum level. The lines are for this coverage, and include the field of the species in the other cells. In three PBEsol tests outside metals, a quarter of the coverage moved a line by 0.14 to 0.37 eV, or 14 to 27% of the species' change to the vacuum level. A line also depends on its structure: bonds 0.02 Å shorter moved one molecule's Hf 4f by 0.22 eV.", "substrate": {"about": "Its own lines are of a hole on one atom near the clean slab's middle, which is only 4 Å under its outermost atoms, moved by their initial-state shifts to the mean of that element's atoms there.", "binding_energy_eV": {"Si 2p3/2": {"r²SCAN": 104.67, "HSE06": 104.68, "PBEsol": 104.55}, "N 1s": {"r²SCAN": 400.42, "HSE06": 400.44, "PBEsol": 400.55}}, "standard_deviation_of_those_atoms'_levels_in_r²SCAN_eV": {"Si": 0.05, "N": 0.1}, "electronic_permittivity_in_the_slab's_middle_in_r²SCAN": 4.1, "change_of_the_vacuum_level_from_the_clean_face's_in_r²SCAN_eV": 0.63}, "lines": [{"line": "O 1s", "atom": "O1", "which_is": "O in H2O2 (which has no bond to the surface), bonded to H and O", "atoms_like_it_with_itself": 2, "bond_lengths_ang": {"H": [1.0], "O": [1.46]}, "hydrogen_bonds": ["donated to N, 1.73 Å from the H"], "height_over_the_clean_face's_outermost_heavy_atom_ang": 1.6, "rerun": "So r²SCAN and HSE06 were run again from r²SCAN's own ground state, which stops sooner, with less of that transfer, and those are the values here. Where a transfer is real, the first value may be the better one. PBEsol's correction for the images takes the new dipole too. At first r²SCAN gave 536.55 eV.", "doubt": "Its energy was slow to settle, probably as electrons drifted into a level that the hole pulls down. So every functional's value may include some or all of that transfer, and a measured line may be split, or lie higher. ", "binding_energy_eV": {"r²SCAN": 536.74, "HSE06": 536.82, "PBEsol": 536.7}, "shifts": [{"from": "free H2O2's O bonded to H and O", "eV": {"r²SCAN": -4.14, "HSE06": -4.07, "PBEsol": -4.27}, "initial-state_part_in_r²SCAN_eV": -1.93, "final-state_part_in_r²SCAN_eV": -2.21}], "in_r²SCAN": {"bader_charge_without_and_with_the_hole_e": [-0.69, -0.39], "species'_gain_of_bader_electrons_with_the_hole": 0.29, "range_of_the_like_atoms'_initial-state_shifts_from_this_one_eV": [0.0, 0.15], "correction_for_the_hole's_images_already_included_eV": 2.2}}], "agreement_of_the_functionals": {"shifts_whose_sign_they_agree_on": 1, "shifts_whose_sign_they_disagree_on": 0, "their_mean_span": "0.20 eV, or 5% of the shifts' mean size"}, "structure": {"about": "In Å, with z along the outward normal. The atoms with lines are numbered, and the rest of the species and the slab's nearest atoms follow.", "cell_ang": [[13.158, 0.0, 0.0], [-6.579, 11.395, 0.0], [0.0, 0.0, 21.0]], "atoms": ["O1 0.00 0.00 0.00", "O 0.75 1.04 -0.69", "H -0.02 1.55 -1.07", "H 0.27 -0.78 -0.57", "N 0.89 -2.06 -1.54", "N -1.57 2.18 -1.57", "H 0.86 2.68 -2.33", "H 0.72 -2.73 -0.80", "H -2.03 1.29 -1.44", "H -0.71 -0.18 -2.34", "H -1.76 2.76 -0.76", "H 1.89 -1.88 -1.57", "H 2.91 1.58 -1.02", "H 2.41 -0.01 -2.36", "N 1.02 3.29 -3.12", "H 2.75 3.16 -1.41", "N 3.35 2.35 -1.50", "N -1.38 -0.26 -3.10", "Si -2.03 3.03 -3.03", "Si 0.33 -2.79 -3.04", "H -2.90 -1.85 -0.74", "N 0.83 0.82 -4.39", "N 2.84 -0.57 -3.09", "N -1.37 -2.99 -2.86"]}, "run_times": ["the ground state of a slab in VASP, in PBEsol and then r²SCAN and then HSE06, with its answer to a field (163 atoms): 1,436 s on 16 vCPUs (Intel Xeon).", "a core hole of a slab in VASP, in PBEsol and then r²SCAN and then HSE06 (163 atoms): 2,110 s on 16 vCPUs (AMD EPYC).", "a core hole of a slab in VASP, in r²SCAN and then HSE06 (163 atoms): 1,887 s on 16 vCPUs (Intel Xeon)."]}